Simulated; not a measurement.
{"formula": "Y6Co2Ga", "space_group": "Immm", "property": "surface energy and work function", "of": {"face": "(1 0 0)", "termination": "Y, with Y at 0.12 Å and Y2Co2Ga at 2.03 Å beneath it as cut"}, "method": {"name": "r²SCAN on a slab", "program": "dft", "known_error": "In our r²SCAN tests on four faces of Fe and Ni, work functions were 0.25 to 1.0 eV too low, and Fe's mean surface energy matched measurement; other magnets' are untested."}, "notes": ["The slab was started in the crystal's magnetic order, and no other was tried at the face.", "The surface stress is rough: in our test on one face of a metal, it went from 0.8 to 1.9 N/m with the mesh and the thickness.", "The moments are sizes, for each element's outermost atoms, however deep those lie. Each is within a sphere whose radius is about 0.4 of its atom's shortest bond, so a change in that bond at the face changes the value by that alone.", "The cut breaks 25.3 Y–Y (3.51 to 3.62 Å), 8.4 Y–Ga (3.21 to 3.32 Å) and 4.2 Y–Co (3.30 Å) bonds per nm², for the two new faces together.", "The slab is bare and stoichiometric. A learned potential (PET-OMat) chose its cut and starting positions, from which r²SCAN relaxed it. A reconstruction may have been missed, and no other thickness was tried.", "The remaining notes are on the crystal's structure and ground state.", "r²SCAN puts the magnetic metals Cr, Fe and Co too low in energy beside many of their compounds, so one that has been made can seem unstable, most of all where that element is among its competing phases.", "r²SCAN can give a metal moments that are too large, or that the real one lacks, and can choose the wrong order."], "caution": "The crystal's structure or ground state is in some doubt; see the notes after the results.", "structure": {"cell": {"a": 9.421, "b": 9.618, "c": 9.881}, "sites": [["Y", "8l", 0, 0.2955, 0.2276], ["Y", "8m", 0.2021, 0, 0.1803], ["Y", "8n", 0.2847, 0.3173, 0], ["Co", "4g", 0, 0.1174, 0], ["Co", "4i", 0, 0, 0.3907], ["Ga", "2b", 0, 0.5, 0.5], ["Ga", "2d", 0.5, 0, 0.5]], "relaxed_in": "r²SCAN", "starting_structure": "a calculated one from the Materials Project", "slab": {"atoms": 72, "thickness_A": 18.8, "surface_cell": {"a": 9.62, "b": 9.88, "gamma": 90.0}}}, "values": {"surface_energy_J_per_m2": 1.07, "work_function_eV": 2.94, "tensile_surface_stress_averaged_over_directions_N_per_m": 0.4, "outer_atoms_move_out_from_slab_middle_A": {"Y": -0.4}, "moment_within_spheres_of_topmost_atoms_μB": {"Co": 0.97}, "their_moment_within_spheres_in_the_crystal_μB": {"Co": 1.12}}, "ground_state": {"method": "r²SCAN", "program": "dft", "energy_above_hull_meV_per_atom": 19, "magnetic_order": "antiferromagnetic", "kind_of_order_is_decided_in_this_method": false}, "notes_on_the_results": {"notes": ["The remaining notes are on the crystal's structure and ground state.", "The magnetic order is undecided, since the lowest states are too close to rank with confidence."]}, "run_times": {"this_property": ["The learned potential PET-OMat, first guess at the structure, which DFT may not use (36 atoms): 8 s on 4 vCPUs (Intel Xeon).", "The learned potential PET-OMat, screening and relaxations of candidate slabs, 4 runs: from 94 s (at most 96 atoms, 1 face) to 3.8 min (at most 96 atoms, 7 faces) on 16 vCPUs (AMD EPYC), summing to 11 min.", "r²SCAN relaxation in a fixed cell, 5 runs (72 atoms, spin-polarised, cell with vacuum): from 13 min (12 k-points, 6 steps) to 32 min (12 k-points, 13 steps) on 16 vCPUs (AMD EPYC), summing to 94 min.", "r²SCAN single point, 8 runs (spin-polarised): from 2.1 min (36 atoms, 252 k-points) to 21 min (72 atoms, 24 k-points, cell with vacuum) on 16 vCPUs (AMD EPYC), summing to 81 min.", "Together these used 50 vCPU-hours.", "These runs were for 5 cuts of its faces together."]}}